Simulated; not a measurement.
{"formula": "AgAu6Sb", "space_group": "Fmmm", "property": "Mössbauer parameters", "of": {"nucleus": "197Au"}, "method": {"name": "r²SCAN", "program": "dft", "known_error": "Those of linear gold(I) were 11 to 38% too small, and those of square-planar gold(III) up to 1.9 mm/s off, most of all where the measured one is near zero."}, "notes": ["Spin–orbit coupling is left out, which can move the gradients at and beside Au and Sb. In our tests it moved some heavy elements' by next to nothing, and Bi's in Bi₂Se₃ by over half.", "Where the asymmetry is near 1, the signs and Vzz's axis say little."], "values": {"sites": {"Au1": {"isomer_shift_mm_per_s": null, "quadrupole_splitting_mm_per_s": 0.57, "Vzz_1e21_V_per_m2": 5.39, "asymmetry": 0.02, "Vzz_axis": "along c (along its bonds to Ag and Sb)"}, "Au2": {"isomer_shift_mm_per_s": null, "quadrupole_splitting_mm_per_s": -0.59, "Vzz_1e21_V_per_m2": -4.91, "asymmetry": 0.89, "Vzz_axis": "at 39° to its shortest bond (to Au)"}}}, "structure": {"cell": {"a": 5.983, "b": 8.09, "c": 12.188}, "sites": [["Ag", "4a", 0, 0, 0], ["Au", "8i", 0, 0, 0.244], ["Au", "16j", 0.25, 0.25, 0.1278], ["Sb", "4b", 0, 0, 0.5]], "relaxed_in": "r²SCAN", "starting_structure": "a calculated one from the Alexandria database"}, "ground_state": {"method": "r²SCAN", "program": "dft", "energy_above_hull_meV_per_atom": 71, "magnetic_order": "none"}, "notes_on_the_results": {"notes": ["The parameters are for atoms at rest. Velocities are for the γ ray of 77.3 keV. The splitting has the sign of eQVzz, for the ground level's tabulated quadrupole moment Q of +547 mb (Stone, IAEA, INDC(NDS)-0833, 2021). A site's number counts its element's sites in the structure's order.", "At Au1 the isomer shift comes out as −0.60 mm/s.", "At Au2 the isomer shift comes out as −0.09 mm/s.", "By Löwdin's projections in the DFT code, Au1's d orbitals hold 9.78 electrons, and dxy + dx²−y² − (dxz + dyz)/2 − dz² is +0.01, with z along the axis of Vzz; Au2's d orbitals hold 9.76 electrons, and dxy + dx²−y² − (dxz + dyz)/2 − dz² is −0.02, with z along the axis of Vzz. These counts move charge from anions to cations, so they compare only between sites with like neighbours, and to about 0.03 electron. A positive imbalance makes Vzz more positive, but uneven p orbitals, which aren't counted, often outweigh it.", "The isomer shift is against a source in Pt, from the density at the nucleus by a straight line that is fitted to the measured shifts of 12 sites. It misses those by nearly a fifth of their range, so the shift isn't given as a value."]}, "run_times": {"this_property": ["r²SCAN single point with electric field gradients (8 atoms, 2,700 k-points): 2.0 min on 4 vCPUs (Intel Xeon).", "r²SCAN single point with electric field gradients on a coarser k-mesh as a check (8 atoms, 1,440 k-points): 47 s on 4 vCPUs (Intel Xeon).", "r²SCAN single point (8 atoms, 576 k-points): 37 s on 4 vCPUs (AMD EPYC).", "Together these used 14 vCPU-minutes."]}}